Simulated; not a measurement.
{"formula": "CdZn4Te4S", "space_group": "Imm2", "property": "point defect", "of": {"defect": "S vacancy"}, "method": {"name": "r²SCAN+rVV10 supercell at one k-point, searched from several starting structures in PBEsol, corrected for its size, and set against HSE06's band edges", "program": "VASP 6.6.1, with our DFT code for the band edges and the permittivity, and pydefect 0.10.1 for the correction", "known_error": "Seven anion vacancies' levels were 0.6 eV from measured ones on average; formation energies were 0.5 eV off for Schottky and Frenkel pairs, nearly all in halides, and a like calculation of neutral oxygen vacancies was 0.8 eV off."}, "notes": ["Charges from +2 to −2 were calculated, in a supercell of 50 atoms whose images lie 10.5 Å apart. There, at one mean-value k-point, away from Γ, VASP relaxed 13 defect structures with PBEsol, and then, with r²SCAN+rVV10, the best at each charge that the defect held. A relaxation stops, often at its first step in the second functional, once it is predicted to gain under 4 meV more in the first or 8 meV in the second, and that gain is counted. One that runs out of steps may have up to 50 meV left. The size correction (after Kumagai and Oba) uses a static permittivity of 10.2 to 10.3 by axis.", "The remaining notes are on the crystal's structure and ground state.", "The gap in r²SCAN+rVV10 is typically 20 to 30% too narrow, by our tests.", "With spin–orbit coupling a gap in r²SCAN+rVV10 is usually too narrow, so it needn't be nearer the real one than the gap without."], "caution": "Some of these results are doubtful; see the notes after them.", "values": {"host_band_gap_eV": 2.01, "stable_charges": [2, 0, -1, -2], "transition_levels": [{"charges": "+2/0", "above_valence_band_eV": 0.41, "below_conduction_band_eV": 1.6}, {"charges": "0/-1", "above_valence_band_eV": 1.57, "below_conduction_band_eV": 0.44}, {"charges": "-1/-2", "above_valence_band_eV": 1.63, "below_conduction_band_eV": 0.38}], "formation_energy_with_fermi_level_at_valence_band_top_eV": {"+2": 0.45, "+1": 1.37, "0": 1.26, "-1": 2.84, "-2": 4.47}, "formation_energy_with_fermi_level_in_mid_gap_eV": 1.26, "growth_for_these_energies": {"favours_the_defect": "most", "chemical_potentials_from_elements_at_0_K_eV": {"S": -1.91}, "in_equilibrium_with": ["the phases into which the crystal would decompose, in its place", "elemental Cd", "solid CdTe from the Materials Project", "solid ZnS from the Materials Project", "solid ZnTe from the Materials Project"]}, "opposite_growth": {"chemical_potentials_from_elements_at_0_K_eV": {"S": -0.88}, "in_equilibrium_with": ["the phases into which the crystal would decompose, in its place", "elemental Te", "solid ZnS from the Materials Project", "solid ZnTe from the Materials Project"], "adds_to_formation_energy_eV": 1.03}, "unpaired_electrons": {"+2": 0, "0": 0, "-1": 1, "-2": 0}, "capture_of_a_carrier": {"charge_before": -1, "captures": "hole", "zero_phonon_line_eV": 1.57, "relaxation_energy_eV": 0.5, "mean_phonon_energy_meV": 12, "huang_rhys_factor": 43.3, "classical_barrier_to_nonradiative_capture_eV": 0.58, "emission_peak_if_radiative_eV": 1.07, "emission_width_at_300_K_eV": 0.38}}, "structure": {"cell": {"a": 4.276, "b": 21.19, "c": 6.039}, "sites": [["Cd", "2a", 0, 0, 0], ["Zn", "4d", 0, 0.2031, 0.0543], ["Zn", "4d", 0, 0.4078, 0.0528], ["Te", "4d", 0, 0.1009, 0.3018], ["Te", "4d", 0, 0.3045, 0.3023], ["S", "2b", 0, 0.5, 0.2638]], "relaxed_in": "r²SCAN+rVV10", "starting_structure": "a calculated one, made by putting other elements into a structure from the Materials Project or the Crystallography Open Database and relaxing it with the learned potential PET-OMat"}, "ground_state": {"method": "r²SCAN+rVV10", "program": "our DFT code", "energy_above_hull_meV_per_atom": 28, "magnetic_order": "none"}, "notes_on_the_results": {"notes": ["Aligned by the mean electrostatic potential, HSE06's valence-band top lies 0.26 eV below r²SCAN+rVV10's, and its conduction-band bottom 0.22 eV above r²SCAN+rVV10's, whose gap is 1.53 eV with the supercell's settings. These values leave out spin–orbit coupling, which narrows the ground state's gap by 0.20 eV. Unless it is said below, a deep level stays put while those edges move, so its depth changes by that edge's shift.", "The level (+2/0) takes more than one electron at once (negative U), and there the charge +1 lies 0.52 eV higher.", "At a charge of +2, its 2 nearest Zn (at first 2.33 Å away) move about 0.7 Å outwards, and its 2 nearest Cd (at first 2.57 Å away) move about 0.7 Å outwards. At a charge of 0, its 2 nearest Zn (at first 2.33 Å away) move by up to 0.6 Å outwards and 0.4 Å inwards, and its 2 nearest Cd (at first 2.57 Å away) move about 0.65 Å inwards. At a charge of −1, with one unpaired electron and 60% of the atoms' spin on two Cd, two Zn and two Te, its 2 nearest Zn (at first 2.33 Å away) move about 0.35 Å inwards, and its 2 nearest Cd (at first 2.57 Å away) move about 0.65 Å inwards. At a charge of −2, its 2 nearest Zn (at first 2.33 Å away) move about 0.4 Å inwards, and its 2 nearest Cd (at first 2.57 Å away) move about 0.55 Å inwards.", "These energies put the crystal 28 meV per atom above its competing phases of other formulas, which is within the functional's error, so it is taken as level with them, which narrows the chemical potentials' range or fixes them.", "At a charge of −1 the defect can capture a hole from the valence-band top, which frees 1.57 eV. The atoms then move, by 11.7 amu^½ Å in mass-weighted distance, and give 0.50 eV to phonons, so the emission peaks at 1.07 eV. Of that relaxation, 0.06 eV is the correction for the cell's size, mostly for the ions' polarisation beyond it. The motion and its forces are only those within the cell. By the forces that set off that motion, the phonons' mean energy is 12 meV, and so the Huang–Rhys factor is 43. That makes the band 0.18 eV wide at half its height in the cold, and 0.38 eV at 300 K. The two states' parabolas cross 0.58 eV up, which is the classical barrier to capture without light. Any error in HSE06's gap passes into these energies. Stiff modes rule the phonons' mean energy, so the Huang–Rhys factor is a lower bound. In our tests in GaN, this method's emission peaks were 0.15 to 0.9 eV too low.", "The charge −1 is stable by only 0.03 eV, which is within this method's error, so it may not be stable at all."]}, "run_times": {"this_property": ["Our DFT code, r²SCAN single point (10 atoms, 36 k-points): 5 s on 4 vCPUs (AMD EPYC 9R45).", "Our DFT code, r²SCAN single point (10 atoms, 200 k-points): 8 s on 16 vCPUs (Intel Xeon).", "Our DFT code, r²SCAN single point with band energies, 3 runs (10 atoms): from 15 s (36 k-points, bands at 4 k-points) to 32 s (36 k-points, bands at 60 k-points) on 4 vCPUs (Intel Xeon), summing to 68 s.", "Our DFT code, HSE06 single point with band energies (10 atoms, 48 k-points, bands at 1 k-point): 57 s on 16 vCPUs (AMD EPYC).", "Our DFT code, r²SCAN DFPT Γ-point phonons, permittivity and Born charges with their ground state (10 atoms, 64 k-points, 432-point k-mesh for the density and further k-points of its own for the field's response): 7 s on one H100 GPU.", "pydefect, finite-size charge corrections, 15 runs: 2 to 3 s each on 4 vCPUs (AMD EPYC), summing to 39 s.", "Its runs, timed or not, include those on the perfect crystal, and any on an element, but not those behind its hull of competing phases."]}}